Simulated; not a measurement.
{"formula": "K3NaRe2O9", "space_group": "P6_3/mmc", "property": "relaxed structure and formation energy", "method": {"name": "r²SCAN", "program": "dft", "known_error": "On oxides and halides in our tests, it missed measured formation enthalpies by 0.07 eV per atom and volumes by 1% on average. Its competing phases and elements may have used any of our builds. Put on one zero, their energies agreed within 0.13 meV per atom in nine of ten, but about one magnetic run in fifty ended in another state."}, "notes": ["A learned potential took the relaxation's first steps, and DFT finished it. No distortion of lower symmetry was looked for, except any that an order of spins or orbitals brings, so the crystal may be unstable against one.", "The values with spin–orbit coupling rest on a further run, with no atom moved. All the others leave it out.", "The hull is built from a list of measured and predicted phases of these elements, in the same method. Most of those were relaxed by a learned potential and then loosely by DFT, which in a few left the potential's cell as it was.", "In our tests the cohesive energies of 22 transition metals missed by 0.4 eV per atom on average, and a compound carries its elements' errors in proportion.", "A label such as K1 counts that element's sites, in the structure's order.", "The formation energy is relative to bcc K, bcc Na, hcp Re and O₂ molecules.", "Our list of phases has no other structure of this formula, so none was compared.", "The gap in r²SCAN is typically 20 to 30% too narrow, by our tests."], "values": {"formation_energy_eV_per_atom": -2.015, "energy_above_hull_meV_per_atom": 0, "cohesive_energy_eV_per_atom": 4.97, "band_gap_eV": 2.31, "gap_is_direct": true, "least_direct_gap_eV": 2.31, "density_g_per_cm3": 4.89, "volume_Å3_per_atom": 14.86, "magnetic_order": "none", "formation_energy_with_spin_orbit_eV_per_atom": -2.005, "band_gap_with_spin_orbit_eV": 2.23, "least_direct_gap_with_spin_orbit_eV": 2.23, "dimensions_of_bonding": 3, "is_polar": false, "nearest_neighbours_Å": {"Re–O": 1.76, "Na–O": 2.32, "K–O": 2.81}, "neighbours": {"K1": "12 O (6 at 2.93 and 6 at 3.01 Å) [KO₁₂ anticuboctahedron]", "K2": "12 O (3 at 2.81, 6 at 3.02 and 3 at 3.38 Å) [KO₁₂ cuboctahedron]", "Na": "6 O at 2.32 Å [NaO₆ octahedron]", "Re": "6 O (3 at 1.76 and 3 at 2.03 Å) [ReO₆ octahedron, uneven bonds, angles 75 to 101°]", "O1": "2 Re at 2.03 Å (91° apart) and 4 K (2 at 2.81 and 2 at 3.01 Å)", "O2": "1 Re at 1.76 Å, 1 Na at 2.32 Å and 4 K (1 at 2.93, 2 at 3.02 and 1 at 3.38 Å)"}, "shortest_distances_of_other_pairs_Å": {"Re–Re": 2.9, "K–Re": 3.5, "K–Na": 3.58, "K–K": 3.85}, "lowest_mixture_of_other_formulas": [{"formula": "KReO4", "space_group": "I4_1/a", "share_of_atoms": 0.48, "formation_energy_eV_per_atom": -2.054, "structure_is_from": "the Materials Project"}, {"formula": "K3ReO5", "space_group": "P3_121", "share_of_atoms": 0.36, "formation_energy_eV_per_atom": -1.99, "structure_is_by_analogy": true}, {"formula": "Na5ReO6", "space_group": "C2/m", "share_of_atoms": 0.16, "formation_energy_eV_per_atom": -1.912, "structure_is_from": "the Materials Project"}], "energy_above_that_mixture_meV_per_atom": -6}, "structure": {"cell": {"a": 5.997, "c": 14.309}, "sites": [["K", "2b", 0, 0, 0.25], ["K", "4f", "1/3", "2/3", 0.1155], ["Na", "2a", 0, 0, 0], ["Re", "4f", "1/3", "2/3", 0.6488], ["O", "6h", 0.5298, 0.0596, 0.25], ["O", "12k", 0.1819, 0.3638, 0.5935]], "relaxed_in": "r²SCAN", "before_relaxation": {"source": "a calculated one from the Materials Project", "space_group": "P6_3/mmc", "cell": {"a": 6.126, "c": 14.551}, "sites": [["K", "2b", 0, 0, 0.25], ["K", "4f", "1/3", "2/3", 0.1165], ["Na", "2a", 0, 0, 0], ["Re", "4f", "1/3", "2/3", 0.6491], ["O", "6h", 0.5308, 0.0616, 0.25], ["O", "12k", 0.1829, 0.3658, 0.5936]]}}, "notes_on_the_results": {"notes": ["Through its 6 O, Na shares corners with 6 Re. Through its 6 O, Re shares a face with 1 Re, and corners with 3 Na. That count leaves out K.", "The relaxed crystal is itself among the listed phases, one from the Materials Project, and the Materials Project or the COD lists a sample in its space group.", "No moments survive from a start with parallel spins.", "The band gap is direct, at Γ."]}, "run_times": {"relaxation_and_ground_state": ["r²SCAN single point, 2 runs (30 atoms, 32 k-points): 21 s and 39 s (spin-polarised) on 4 vCPUs (AMD EPYC).", "r²SCAN single point (30 atoms, 147 k-points): 13 s on 16 vCPUs (AMD EPYC).", "r²SCAN relaxation (30 atoms, 32 k-points, 6 steps): 9 s on 16 vCPUs (AMD EPYC).", "r²SCAN single point with band energies (30 atoms, 32 k-points, bands at 40 k-points): 12 s on 16 vCPUs (AMD EPYC).", "r²SCAN single point with band energies (30 atoms, 32 k-points, bands at 3 k-points): 32 s on 4 vCPUs (AMD EPYC).", "r²SCAN+SOC single point with band energies (30 atoms, 32 k-points, bands at 8 k-points): 21 s on 16 vCPUs (AMD EPYC).", "Together these used 21 vCPU-minutes."]}}